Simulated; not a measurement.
{"conductor": "Os2Al3 (Os2Al3 type)", "space_group": "I4/mmm (139)", "shape": "a free-standing wire along [100]", "atoms_in_the_bare_cut's_repeat": "Al12Os8", "nominal_diameter_nm_at_r²SCAN's_lattice": 1.06, "series": ["The wires of Os2Al3 (Os2Al3 type) along [100]"], "about": "The ballistic conductance counts the channels that are open along the current, with the atoms at rest. It's the most that this perfect periodic structure could pass, with ideal contacts, and isn't a resistivity: a real line conducts far less once it's longer than a mean free path, and roughness can scatter its surface's states most.", "method": "Plane-wave PAW DFT in VASP, in r²SCAN, PBEsol and RPBE, at 450 eV, with the datasets Al and Os, about 11 Å of vacuum and no dipole correction. The structure is r²SCAN's, and in PBEsol and RPBE it's scaled evenly to that method's own bulk volume, without being relaxed again. The self-consistent run, which gives the work function, has a Gaussian smearing of 0.06 eV, and k-points that span 60 Å or more. In its fixed potential we took the bands and their slopes at 63 k-points in r²SCAN, on a mesh that is 3 times as fine near the Fermi level. Our own script then continued each level linearly across its cell of that mesh, found the chemical potential at 300 K, and averaged the number of open channels over the electrons' energies. The bulk's values are calculated likewise, along the same direction. The nominal diameter and cross-section are those of a cylinder that holds the conductor's atoms at the bulk's mean volume for an atom. The excess energy is at 0 K, over as much of the bulk crystal as its atoms make. 1 fΩ m² is 10⁻¹⁵ Ω m², and one quantum is 77.5 µS.", "structure_found_by": "Of the round cuts of about this diameter through the crystal, we took the one that breaks the fewest bonds for its girth and keeps near the formula, by a count of bonds and not by DFT. It keeps r²SCAN's bulk lattice along its axis, in the shortest repeat. PBEsol relaxed all its atoms, both as cut and from a shaken start with no symmetry. The shaken one ended no lower, to within 7 meV, so r²SCAN then relaxed the other. Longer repeats and other packings weren't searched, so it needn't be the lowest form, and a real wire might reconstruct or break up. r²SCAN's relaxation has 0.1 eV of smearing, and k-points that span 80 Å or more. With those it also tried a start with parallel moments and one with mixed signs. The cell is 0.053 eV lower with moments, so it was relaxed again with them, and the other methods start from those. Each method's final run also started from larger moments, whose state is taken, with no further relaxation, if it's over 3 meV lower. r²SCAN was also searched again with its final run's settings, from parallel and mixed moments, and the lowest settled state is taken if it's over 3 meV lower, in that method alone and with no further relaxation. Another magnetic order may be lower still.", "tests": "Our sums gave free electrons' exact conductance within 1% in one, two and three dimensions, but they can miscount at a node or a small gap, usually upwards, unless the mesh there is very fine. Several metals' bulk conductances are within about 1% of those that a second code, our DFT code, gave by another method, and CoSi's and CuAl2's within 3%. A finer mesh moved most tested bulks' by at most about 1%. In six wires, of Cu, Ru, Mo, NiAl, CoSi and NbAs, a cutoff of 600 eV, 5 Å more vacuum or denser k-points in the self-consistent run moved r²SCAN's conductance by at most 1.3%, its excess energy by 0.2% and its work function by 0.09 eV (2%). Two other settings matter more. ", "lab_check": "The conductance hasn't been checked against measurements. The work functions missed our check, on 24 clean faces of ten elements, in films of 1.5 nm or more, against Derry, Kern and Worth's recommended values (as arXiv:1902.07811 quotes them). On average r²SCAN's were 0.28 eV (5.9%) off, PBEsol's 0.20 eV (4.2%) and RPBE's 0.41 eV (8.7%), mostly too low, where our mark was 5%. Their changes between faces were 38 to 43% off, against a mark of 35%, though about 89% had the right sign.", "doubts": ["Some of these results are doubtful; see the notes after them."], "results": {"r²SCAN": {"ballistic_conductance_along": {"[100]": {"in_quanta_of_2e2_over_h": 7.85, "per_area_of_the_cross_section_per_fOhm_m2": 0.692, "the_bulk's_per_fOhm_m2": 0.534, "over_the_bulk's": 1.29, "quanta_with_the_chemical_potential_shifted_by_eV": {"-0.2": 7.89, "-0.1": 7.73, "+0.1": 8.15, "+0.2": 8.36}, "percent_in_the_up_spin": 55, "conductivity_over_the_bulk's_if_all_states_had_one_lifetime": 0.9}}, "density_of_states_at_the_chemical_potential_per_eV_and_atom_of_the_conductor": 0.436, "the_bulk's_density_of_states": 0.296, "work_function_eV": 4.27, "excess_energy_eV_per_atom": 0.861, "excess_energy_per_nominal_surface_J_m2": 2.67, "moments_in_the_atoms'_spheres_muB": {"least": -0.02, "most": 0.83, "sum": 1.67}}, "PBEsol": {"lengths_scaled_by": 0.9995, "ballistic_conductance_along": {"[100]": {"in_quanta_of_2e2_over_h": 8.65, "per_area_of_the_cross_section_per_fOhm_m2": 0.762, "the_bulk's_per_fOhm_m2": 0.558, "over_the_bulk's": 1.37, "quanta_with_the_chemical_potential_shifted_by_eV": {"-0.2": 8.04, "-0.1": 8.36, "+0.1": 8.73, "+0.2": 7.18}, "percent_in_the_up_spin": 47, "conductivity_over_the_bulk's_if_all_states_had_one_lifetime": 0.816}}, "density_of_states_at_the_chemical_potential_per_eV_and_atom_of_the_conductor": 0.656, "the_bulk's_density_of_states": 0.339, "work_function_eV": 4.31, "excess_energy_eV_per_atom": 0.871, "excess_energy_per_nominal_surface_J_m2": 2.71, "moments_in_the_atoms'_spheres_muB": {"least": 0.0, "most": 0.34, "sum": 0.59}}, "RPBE": {"lengths_scaled_by": 1.0121, "ballistic_conductance_along": {"[100]": {"in_quanta_of_2e2_over_h": 8.2, "per_area_of_the_cross_section_per_fOhm_m2": 0.705, "the_bulk's_per_fOhm_m2": 0.537, "over_the_bulk's": 1.31, "quanta_with_the_chemical_potential_shifted_by_eV": {"-0.2": 7.85, "-0.1": 7.72, "+0.1": 8.08, "+0.2": 7.38}, "percent_in_the_up_spin": 52, "conductivity_over_the_bulk's_if_all_states_had_one_lifetime": 0.836}}, "density_of_states_at_the_chemical_potential_per_eV_and_atom_of_the_conductor": 0.641, "the_bulk's_density_of_states": 0.349, "work_function_eV": 4.16, "excess_energy_eV_per_atom": 0.75, "excess_energy_per_nominal_surface_J_m2": 2.27, "moments_in_the_atoms'_spheres_muB": {"least": -0.01, "most": 0.55, "sum": 0.94}}, "PBEsol+SOC": {"no_result": "It's magnetic in PBEsol, and we added spin–orbit coupling only where there are no moments."}}, "agreement_on_the_conductance_per_area": {"[100]": {"range_across_methods_as_percent_of_their_mean": 10, "it_is": "above the bulk's in every method"}}, "inside_the_wire": {"about": "In r²SCAN. The shares of the conductance along [100] weigh each state by its projections on the atoms' spheres, which favour d orbitals.", "a_bond_joins_atoms_of_the_ideal_cut_within_A": 3.2, "percent_of_the_bulk's_bonds_lost": 24, "mean_change_in_a_bond's_length_percent": -0.9, "widest_distance_across_between_nuclei_A": 9.7, "percent_of_atoms_that_lost_a_bond": 80, "percent_of_the_conductance_on_those": 93}, "structure_in_r²SCAN": {"repeat_A": [[3.1062, 0.0, 0.0]], "currents'_directions": {"[100]": [1.0, 0.0, 0.0]}, "atoms_A": [["Os", 1.553, 5.76, 9.342], ["Al", 0.0, 4.175, 10.652], ["Al", 0.0, 4.372, 7.753], ["Al", 0.0, 7.445, 10.513], ["Os", 1.553, 2.705, 9.234], ["Al", 1.553, 5.886, 11.942], ["Al", 0.0, 7.202, 7.841], ["Os", 1.553, 5.933, 6.209], ["Al", 1.553, 2.613, 12.479], ["Os", 1.553, 8.829, 9.123], ["Os", 0.0, 4.385, 13.263], ["Os", 1.553, 2.999, 6.195], ["Al", 0.0, 1.341, 10.601], ["Al", 0.0, 1.61, 7.535], ["Os", 0.0, 7.571, 13.06], ["Al", 1.553, 9.146, 11.851], ["Al", 0.0, 4.428, 4.91], ["Os", 1.553, 8.908, 6.649], ["Al", 0.0, 7.612, 5.165], ["Al", 1.553, 6.079, 14.475]], "their_moments_muB": [0.03, 0.0, 0.0, 0.0, 0.03, 0.0, -0.01, 0.09, 0.0, 0.46, -0.02, 0.27, -0.01, 0.0, -0.01, 0.0, 0.0, 0.81, -0.01, 0.0]}, "notes_on_the_results": {"doubts": ["It has moments in r²SCAN, unlike the bulk in these runs. r²SCAN tends to overestimate a metal's moments, so they may be too large or spurious.", "The methods differ by over half on the largest moment, which is part of their spread."]}, "run_times": ["r²SCAN relaxation of a bulk crystal, in VASP, 2 runs (5 atoms): 570 to 587 s each on 16 vCPUs (AMD EPYC, Intel Xeon).", "r²SCAN bands of a bulk crystal, in VASP (5 atoms): 2,963 s on 32 vCPUs (AMD EPYC).", "PBEsol relaxation of a bulk crystal, in VASP, 2 runs (5 atoms): 87 to 147 s each on 16 vCPUs (AMD EPYC).", "PBEsol bands of a bulk crystal, in VASP (5 atoms): 611 s on 32 vCPUs (AMD EPYC).", "RPBE relaxation of a bulk crystal, in VASP, 2 runs (5 atoms): 107 to 230 s each on 16 vCPUs (AMD EPYC).", "RPBE bands of a bulk crystal, in VASP (5 atoms): 566 s on 32 vCPUs (AMD EPYC).", "PBEsol bands with spin–orbit coupling of a bulk crystal, in VASP (5 atoms): 3,142 s on 32 vCPUs (Intel Xeon).", "PBEsol relaxation of a wire, in VASP, 2 runs (20 atoms): 307 to 371 s each on 32 vCPUs (AMD EPYC, Intel Xeon).", "r²SCAN relaxation of a wire, in VASP, 2 runs (20 atoms): 458 to 563 s each on 32 vCPUs (AMD EPYC).", "r²SCAN single point of a wire, in VASP, 5 runs (20 atoms): 411 to 1,263 s each on 32 vCPUs (AMD EPYC).", "r²SCAN relaxation of a wire, in VASP, which ended unfinished (20 atoms): 1,259 s on 32 vCPUs (AMD EPYC).", "r²SCAN bands of a wire, in VASP (20 atoms): 1,512 s on 32 vCPUs (Intel Xeon).", "r²SCAN single point of a bulk crystal, in VASP (5 atoms): 965 s on 16 vCPUs (AMD EPYC).", "PBEsol bands of a wire, in VASP (20 atoms): 921 s on 32 vCPUs (AMD EPYC).", "PBEsol single point of a wire, in VASP (20 atoms): 194 s on 32 vCPUs (AMD EPYC).", "PBEsol single point of a bulk crystal, in VASP (5 atoms): 366 s on 16 vCPUs (Intel Xeon).", "RPBE bands of a wire, in VASP (20 atoms): 727 s on 32 vCPUs (AMD EPYC).", "RPBE single point of a wire, in VASP (20 atoms): 271 s on 32 vCPUs (AMD EPYC).", "RPBE single point of a bulk crystal, in VASP (5 atoms): 613 s on 16 vCPUs (AMD EPYC)."]}